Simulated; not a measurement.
{"formula": "NiV2O6", "space_group": "P4_2/mnm", "property": "refractive index and optical absorption", "method": {"name": "r²SCAN+U by independent particles, moved to HSE06's gap, without excitons, local fields, phonons or spin–orbit coupling", "program": "dft", "known_error": "We have no test on magnets, and in our tests on 54 other crystals with direct gaps over 1.2 eV, it missed the refractive index measured below the gap by 3% on average."}, "notes": ["In a magnet one shift for all transitions is crude, and those within an ion's own shell, which colour many such crystals, are missing.", "The onsets share the error of HSE06's gap. In our tests on 44 magnetic insulators of 3d metals, HSE06 missed the measured gap, mostly an edge of absorption, by 0.7 eV on average, and was usually too wide.", "The remaining notes are on the crystal's structure and ground state.", "In our tests on oxides of divalent Mn or Ni, the gap in r²SCAN with a U was mostly too narrow, by up to 1.8 eV.", "r²SCAN+U can choose the wrong magnetic order, or give one to a crystal that really has none."], "caution": "Some of these results are doubtful; see the notes after them.", "values": {"refractive_index_at_long_wavelengths": 3.15, "electronic_permittivity": 9.94, "refractive_index_at_589_nm": 3.96, "refractive_index_at_589_nm_by_polarisation": {"across c": 4.0, "along c": 3.88}, "birefringence_at_long_wavelengths": 0.036, "birefringence_at_589_nm": 0.139, "abbe_number": null, "onset_of_direct_absorption_at_1_per_μm_eV": 1.63, "onset_above_band_gap_eV": 0.1, "onset_of_direct_absorption_at_10_per_μm_eV": 1.9, "direct_absorption_at_589_nm_per_μm": 18, "efficiency_of_an_ideal_solar_cell_0.5_μm_thick_by_direct_absorption_percent": 28.1}, "structure": {"cell": {"a": 4.558, "c": 8.483}, "sites": [["Ni", "2a", 0, 0, 0], ["V", "4e", 0, 0, 0.3286], ["O", "4f", 0.315, 0.315, 0], ["O", "8j", 0.2956, 0.2956, 0.3191]], "relaxed_in": "r²SCAN+U (U = 2.4 eV on Ni and 1 eV on V)", "starting_structure": "a calculated one from the Open Quantum Materials Database"}, "ground_state": {"method": "r²SCAN+U", "program": "dft", "energy_above_hull_meV_per_atom": 95, "magnetic_order": "antiferromagnetic"}, "notes_on_the_results": {"notes": ["Every transition is moved up by 0.71 eV, which makes the least direct gap 1.55 eV, as in HSE06. That is also its band gap, to within 0.02 eV.", "The transition across r²SCAN+U's least direct gap is forbidden or nearly so: its Kane energy 2|p|²/m is under 0.01 eV. The first transition at that point whose mean Kane energy is 1 eV or more lies 1.48 eV higher.", "Some polarisation reaches 1 per μm at 1.61 eV, and at 1.79 eV all of them do, a spread of 0.18 eV. By axis, it is first reached at 1.62 eV across c and 1.79 eV along c.", "Up to 9 eV, the mean ε₂, smoothed by 0.1 eV, has peaks of 15 at 3.4 eV and 6.4 at 7.8 eV.", "Light of 589 nm lies above the direct gap, so the index there is the real part of a complex one, which we haven't tested and which can change fast with the wavelength. The mean index doesn't rise from 656 nm to 486, where it is 3.97 and 3.70, so it has no Abbe number.", "Sunlight (AM1.5G) offers 27.7 mA/cm² above the band gap of 1.54 eV, of which a film 500 nm thick on a mirror, with no reflection at its front, absorbs 24.6. With only the radiative loss of a perfect absorber with that gap, a film's efficiency would be 28.1%.", "The order of its spins splits polarisations that the given structure makes alike, so the spread of the onsets is unsure, and the birefringence may owe something to that order.", "The remaining notes are on the crystal's structure and ground state.", "Another structure of this formula, a measured one (COD 2002496) in space group P-1, lies 94 meV per atom below the crystal."]}, "run_times": {"this_property": ["HSE06 single point with band energies (36 atoms, 45 k-points, bands at 9 k-points, spin-polarised): 1.7 min on 32 vCPUs (AMD EPYC).", "r²SCAN+U single point with independent-particle optics (36 atoms, 96 k-points, 307 bands, k·p interpolation between the k-points, spin-polarised): 3.8 min on 16 vCPUs (AMD EPYC).", "r²SCAN+U single point with independent-particle optics (36 atoms, 96 k-points, 1 k-point for the optics, 104 empty bands, spin-polarised): 2.5 min on 16 vCPUs (AMD EPYC).", "Together these used 2.6 vCPU-hours."]}}